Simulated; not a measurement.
{"material": "amorphous Si₅₂B₂₉P₁₉ oxide", "family": "silicate glasses and oxynitrides", "design": {"base": "Si", "second": "B", "second_percent": 29, "third": "P", "third_percent": 19, "fourth": null, "fourth_percent": 0, "nitrogen": 0}, "nominal_atomic_percent": {"B": 9.83, "O": 66.1, "P": 6.44, "Si": 17.63}, "method": "One cell of this glass, which learned potentials quenched from the melt and DFT then relaxed. One cell's values scatter about the glass's. Springs kept the hot anions from pairing. So fast a quench leaves more disorder than a real glass has, and the composition may really crystallise or unmix. VASP then calculated the cells in r²SCAN+rVV10 at one k-point, without spin. A learned potential proposes how the ions follow a strain or a field, and directions in which it slides are pinned. That can leave one cell's modulus a fifth too high. The moduli are Voigt's averages, an upper bound. Neighbours are counted within 1.32 times the cation's usual distance to its three nearest anions, and their means are over the cations. The mean bond length averages each kind of bond's median. The formation energy is from the elements' crystals and molecules, with no correction. The electrons' responses are plain r²SCAN's. The spectrum is of independent electrons on a finer mesh, with the empty bands raised by HSE06's shift. Tauc's line is fitted where α is 30,000 to 200,000 per cm, and no gap is given where it ends well below the cells' lowest transitions. The index is at 633 nm, from ε∞ in a finite field, with that spectrum's dispersion.", "check_against_measurements": {"summary": "Against measurements on dense films and bulk glasses of oxides and oxynitrides, this method's mean error, and its root-mean-square error in a change, were: density 1% low and 5% (45 cases); Young's modulus 18% low and 21% (29 cases); index 1% high and 3% (34 cases); dielectric constant κ 3% low and 37% (76 cases); Tauc gap 13% low and 23% (31 cases, and 1 with no value). Over amorphous materials of all sorts, they were 1% high and 2% for 50 bond lengths, and 1% high and 13% for 53 coordination numbers. No formation energy or thermal conductivity was compared.", "properties": {"density": {"bar": "met", "least_change_taken_as_resolved": "12%"}, "Young's modulus": {"bar": "missed, with an error in a change of 21% (23% among films), against a bar of 11% and 64% for predicting no change", "least_change_taken_as_resolved": "26%"}, "refractive index": {"bar": "missed, with an error in a change of 4.1% among films, against a bar of 3.5% and 19% for predicting no change", "least_change_taken_as_resolved": "7%"}, "dielectric constant κ": {"bar": "missed, with an error in a change of 37% (45% among films), against a bar of 15% and 90% for predicting no change", "least_change_taken_as_resolved": "45%"}, "Tauc gap": {"bar": "missed, with an error in a change of 23%, against a bar of 9% and 39% for predicting no change", "least_change_taken_as_resolved": "26%"}, "mean bond length": {"bar": "missed, with an error in a change of 2.7% among films, against a bar of 2% and 22% for predicting no change", "least_change_taken_as_resolved": "4%"}, "mean coordination number": {"bar": "missed, with an error in a change of 13% (15% among films), against a bar of 10% and 69% for predicting no change", "least_change_taken_as_resolved": "17%"}}}, "atoms_in_the_cell": {"B": 9, "O": 65, "P": 7, "Si": 17}, "density_g_per_cm3": 2.299, "youngs_modulus_gpa": 73.484, "mean_coordination": 3.879, "mean_bond_length_angstrom": 1.555, "formation_energy_ev_per_atom": -2.693, "bulk_modulus_gpa": 38.562, "shear_modulus_gpa": 31.074, "failures": [], "structure_from_the_learned_potential": {"cubic_cell_side_angstrom": 11.057, "positions_angstrom": {"B": [[7.664, 8.94, 2.026], [0.559, 4.079, 6.44], [5.448, 6.02, 6.621], [0.367, 0.875, 6.641], [10.949, 0.519, 9.109], [2.199, 0.483, 9.707], [9.588, 4.362, 3.637], [7.767, 9.664, 5.241], [7.557, 4.875, 0.096]], "O": [[10.136, 6.4, 0.507], [7.228, 10.805, 4.479], [1.764, 9.401, 4.44], [10.149, 3.428, 4.541], [2.053, 7.846, 0.05], [5.659, 4.275, 3.532], [7.581, 10.228, 9.019], [0.754, 7.071, 4.641], [3.971, 9.499, 2.498], [10.658, 8.841, 3.173], [5.852, 5.478, 8.014], [9.142, 1.24, 3.471], [6.393, 0.796, 7.354], [5.687, 2.619, 5.573], [9.186, 9.861, 5.628], [5.17, 7.706, 4.065], [7.008, 9.435, 6.449], [0.533, 9.041, 6.625], [7.009, 3.267, 7.806], [4.159, 7.078, 1.656], [6.744, 4.376, 10.053], [10.763, 1.142, 5.5], [6.764, 4.66, 1.368], [0.998, 1.124, 9.668], [9.023, 8.469, 10.508], [8.113, 10.208, 2.094], [2.674, 0.11, 1.081], [6.652, 6.267, 5.833], [9.555, 8.808, 8.115], [8.286, 2.089, 5.883], [7.106, 6.271, 3.239], [0.241, 5.343, 6.227], [2.106, 3.087, 2.201], [0.963, 3.028, 6.901], [2.938, 3.55, 10.781], [6.874, 1.505, 2.355], [8.595, 7.908, 1.748], [4.616, 5.022, 5.963], [8.137, 4.023, 3.432], [4.755, 7.226, 6.842], [4.794, 3.347, 8.933], [7.691, 8.437, 4.415], [10.663, 0.703, 7.794], [5.18, 9.597, 8.202], [4.331, 2.012, 2.637], [7.722, 6.367, 10.962], [5.25, 2.37, 0.224], [2.147, 5.516, 1.304], [6.355, 8.59, 1.876], [8.803, 4.207, 0.154], [3.323, 7.95, 8.863], [10.084, 10.797, 9.853], [9.784, 7.296, 6.146], [3.379, 3.425, 4.345], [1.626, 0.301, 6.538], [5.252, 0.008, 1.149], [9.635, 5.719, 4.323], [10.263, 4.523, 2.411], [3.203, 9.275, 6.55], [1.861, 7.749, 2.638], [0.406, 3.996, 0.237], [2.252, 1.185, 3.874], [3.398, 1.179, 9.687], [4.106, 9.345, 11.047], [2.141, 10.164, 9.549]], "P": [[2.936, 2.318, 3.296], [8.86, 7.274, 0.386], [10.586, 6.366, 5.271], [0.9, 8.4, 3.642], [6.949, 4.796, 2.877], [3.88, 10.342, 1.18], [6.112, 4.162, 8.695]], "Si": [[4.169, 8.485, 7.572], [4.851, 3.848, 4.933], [9.554, 1.95, 4.861], [9.043, 9.658, 9.356], [5.468, 1.549, 1.595], [1.812, 9.841, 6.044], [6.853, 2.128, 6.592], [4.954, 8.18, 2.549], [6.561, 10.28, 7.723], [2.859, 8.836, 10.102], [1.904, 3.994, 0.863], [9.994, 8.897, 6.586], [10.153, 4.718, 0.843], [4.059, 2.562, 10.187], [6.664, 7.224, 4.557], [7.822, 0.383, 3.126], [2.563, 7.041, 1.358]]}}, "structure_relaxed_by_dft": {"cubic_cell_side_angstrom": 10.977, "positions_angstrom": {"B": [[7.592, 8.827, 2.051], [0.117, 3.657, 5.774], [5.401, 6.002, 6.6], [0.431, 1.233, 6.574], [10.848, 0.601, 9.041], [2.138, 0.581, 9.687], [9.592, 4.347, 3.614], [7.675, 9.575, 5.224], [7.548, 4.797, 0.123]], "O": [[10.102, 6.268, 0.67], [7.217, 10.771, 4.469], [1.823, 9.468, 4.387], [10.158, 3.353, 4.693], [1.902, 7.809, 10.933], [5.686, 4.109, 3.555], [7.574, 9.959, 8.966], [0.98, 7.02, 4.585], [4.005, 9.505, 2.462], [10.479, 8.788, 3.527], [5.812, 5.484, 8.003], [9.065, 1.282, 3.356], [6.448, 0.764, 7.432], [5.602, 2.506, 5.616], [9.04, 9.703, 5.711], [5.084, 7.602, 4.01], [6.812, 9.343, 6.362], [0.589, 9.13, 6.543], [7.02, 3.305, 7.725], [3.984, 7.071, 1.635], [6.718, 4.338, 10.005], [10.631, 0.892, 5.413], [6.8, 4.541, 1.42], [0.944, 1.217, 9.684], [9.099, 8.331, 10.498], [7.995, 10.12, 2.061], [2.598, 0.091, 1.063], [6.621, 6.262, 5.832], [9.628, 8.614, 8.096], [8.221, 2.063, 5.826], [7.056, 6.171, 3.255], [0.377, 5.042, 5.915], [2.358, 3.133, 2.03], [0.615, 2.757, 6.575], [2.959, 3.833, 10.556], [6.775, 1.506, 2.34], [8.573, 7.828, 1.813], [4.622, 4.956, 5.941], [8.166, 3.996, 3.533], [4.662, 7.185, 6.772], [4.834, 3.29, 8.847], [7.589, 8.4, 4.317], [10.605, 0.824, 7.744], [5.13, 9.497, 8.23], [4.241, 1.719, 2.797], [7.717, 6.289, 10.95], [5.054, 2.534, 0.395], [1.935, 5.571, 1.386], [6.301, 8.43, 1.82], [8.779, 4.105, 0.144], [3.165, 7.926, 8.712], [10.032, 10.702, 9.764], [9.962, 7.155, 6.095], [3.352, 3.371, 4.319], [1.706, 0.534, 6.493], [5.174, 0.062, 0.973], [9.764, 5.707, 4.142], [10.269, 4.2, 2.411], [3.235, 9.372, 6.473], [1.672, 7.973, 2.475], [0.444, 3.913, 0.176], [1.89, 1.371, 3.769], [3.336, 1.291, 9.696], [4.001, 9.239, 10.94], [2.103, 10.189, 9.444]], "P": [[2.861, 2.307, 3.256], [8.859, 7.174, 0.472], [10.739, 6.251, 5.17], [0.898, 8.451, 3.704], [6.949, 4.697, 2.919], [3.827, 10.278, 1.112], [6.11, 4.158, 8.64]], "Si": [[4.1, 8.469, 7.488], [4.817, 3.751, 4.946], [9.46, 1.746, 4.835], [9.072, 9.492, 9.305], [5.349, 1.542, 1.624], [1.843, 9.995, 5.995], [6.817, 2.079, 6.603], [4.879, 8.113, 2.501], [6.52, 10.135, 7.72], [2.736, 8.811, 9.961], [1.933, 4.078, 0.787], [10.009, 8.786, 6.55], [10.127, 4.57, 0.856], [4.005, 2.681, 10.131], [6.587, 7.173, 4.524], [7.739, 0.386, 3.07], [2.389, 7.092, 1.321]]}}, "run_times": ["melt and quench on the learned potential PET-MAD-S 1.6, 6 runs (97 to 100 atoms): 4,213 to 5,245 s each on 4 vCPUs (AMD EPYC).", "r²SCAN+rVV10 relaxation in VASP, 6 runs (97 to 100 atoms): 177 to 866 s each on 16 vCPUs (AMD EPYC, Intel Xeon).", "r²SCAN response to a field in VASP, 4 runs (97 to 100 atoms): 614 to 1,838 s each on 16 vCPUs (AMD EPYC, Intel Xeon).", "r²SCAN response to a field in VASP (again, by damped steps, as the Born charges had missed their sum rule), 3 runs (97 to 100 atoms): 1,169 to 1,721 s each on 16 vCPUs (AMD EPYC, Intel Xeon).", "r²SCAN+rVV10 force constants in VASP, 4 runs (97 to 100 atoms): 558 to 692 s each on 16 vCPUs (AMD EPYC, Intel Xeon).", "r²SCAN+rVV10 elastic constants in VASP, 6 runs (97 to 100 atoms): 567 to 1,088 s each on 16 vCPUs (AMD EPYC, Intel Xeon).", "HSE06 levels in VASP, 4 runs (97 to 100 atoms): 81 to 156 s each on 16 vCPUs (AMD EPYC, Intel Xeon).", "r²SCAN optical spectrum in VASP, 4 runs (97 to 100 atoms): 482 to 567 s each on 16 vCPUs (AMD EPYC, Intel Xeon)."]}